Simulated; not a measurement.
{"formula": "Li4Pd3Si", "space_group": "R32", "property": "optical response and colour of a metal", "method": {"name": "r²SCAN", "program": "dft", "known_error": "In our tests on 21 metals, its reflectance near 633 nm missed the measured one by 4 percentage points in the median, but by 19 to 28 in copper, TiN and AuAl₂, and in an earlier test by 38 in VN."}, "notes": ["The spectrum is that of independent particles, without local fields or spin–orbit coupling. The free electrons' damping isn't calculated, but taken as 0.1 eV. The transitions between bands are smeared by 0.1 eV, and their lifetimes, which would smooth peaks and dips, are left out.", "A reflectance is a flat surface's at normal incidence, and the colour is that of its mirror reflection in daylight. They and ε are means over polarisations. The film is free-standing and has that mean ε, and the sunlight is AM1.5G. The sphere is far smaller than the wavelength, and a value for a range is a mean over photon energy.", "The lowest plasmon is taken as the first energy at which ε₁ rises through zero with an ε₂ under 2, or under 5 if that zero is sharp."], "values": {"unscreened_plasma_energy_of_free_electrons_eV": 3.25, "least_unscreened_plasma_energy_over_polarisations_eV": 3.02, "polarisation_of_plasmon_and_onset": "across c", "lowest_plasmon_eV": null, "interband_onset_eV": null, "reflectance_percent": {"450 nm": 51, "550 nm": 49, "633 nm": 53, "650 nm": 54}, "permittivity_at_633_nm": {"ε1": -3.6, "ε2": 13}, "interband_ε2": {"0.5 eV": 67, "0.75 eV": 55, "1 eV": 32, "1.25 eV": 23, "1.5 eV": 16, "2 eV": 13, "3 eV": 8.7, "5 eV": 3.8}, "plasmonic_quality_−ε1/ε2_at_633_nm": 0.27, "colour_CIELAB": {"L*": 77, "a*": 1, "b*": 0, "C*": 1}, "sunlight_absorbed_by_an_opaque_piece_percent": 40, "daylight_through_a_10_nm_film_percent": 34, "width_of_hyperbolic_range_eV": 0.0, "absorption_of_a_small_sphere_in_water_um2_per_um3": {"400 to 700 nm": 24, "700 to 1350 nm": 6.7}, "mean_interband_ε2_from_800_to_2500_nm": 37}, "structure": {"cell": {"a": 6.937, "c": 16.646}, "sites": [["Li", "6c", 0, 0, 0.2262], ["Li", "18f", 0.0193, 0.259, 0.9193], ["Pd", "9d", 0.6049, 0, 0], ["Pd", "9e", 0.7477, 0, 0.5], ["Si", "6c", 0, 0, 0.3969]], "relaxed_in": "r²SCAN", "starting_structure": "a calculated one, made by putting other elements into a structure from the Materials Project or the Crystallography Open Database and relaxing it with the learned potential PET-OMat"}, "ground_state": {"method": "r²SCAN", "program": "dft", "energy_above_hull_meV_per_atom": 0, "magnetic_order": "none"}, "notes_on_the_results": {"notes": ["The free electrons' plasma energy is 3.25 eV (3.4 across c and 3.0 along c). The plasmon is given for light polarised across c, where the crystal conducts best. That polarisation's ε₁ first rises through zero at 6.94 eV, but with an ε₂ of 2.2 that is too damped to count as a plasmon. With such a loss a zero counts only if its width is under a fifth of its energy, and this one's width is more than that energy. That polarisation has no plasmon up to 24 eV.", "For light polarised across c, the ε₂ of the transitions between bands is already over 1 at 0.3 eV, the lowest energy that is looked at, so no onset is given.", "The absorption of a small sphere of it in water has no strong, clear peak between 0.5 and 5 eV, but rises to 93 μm² per μm³ by 5 eV. The sphere's plasmon needs ε₁ near −3.5 and a small ε₂.", "From 4.80 eV to 5.16 eV, ε₁ is negative for one polarisation and positive for another, and that is the widest of several such stretches. But to count as hyperbolic it has to be larger in size than ε₂ in both, and no such range is 0.05 eV wide. Within that stretch it comes nearest at 5.00 eV, where ε is −1.2 + 3.6i across c and 0.46 + 4.1i along c."]}, "run_times": {"this_property": ["r²SCAN single point with independent-particle optics (16 atoms, 7×7×7 k-mesh, 172 bands, k·p interpolation between the k-points): 4.1 min on 4 vCPUs (Intel Xeon)."]}}